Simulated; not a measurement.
{"formula": "Ba2Pd6AlGe", "space_group": "C2/m", "property": "Bader charges", "method": {"name": "r²SCAN, with Bader's analysis of the density", "program": "our DFT code", "known_error": "In our tests on over 100 crystals, our DFT code's and VASP's mean charges of an element differed by 0.01 e in the median, and by about 0.3 e at most, in perchlorates, where our DFT code's match a calculation with all the electrons."}, "notes": ["Sites are numbered by element in the order of the structure's list, and are given only where an element's atoms differ by 0.05 e or more.", "A Bader charge is not an oxidation state: in a salt it's usually smaller, and in an alloy it also counts how the atoms share the space.", "Our own script averages the atoms' charges, and gives any maximum of the density on a bond between two like atoms of a non-metal or metalloid to those atoms.", "Electrons between the atoms, as in an electride, count as an atom's unless the density has a maximum there."], "values": {"mean_charges_e": {"Ba": 1.33, "Pd": -0.74, "Al": 1.66, "Ge": 0.11}, "charges_of_unlike_sites_e": {"Pd1": -0.7, "Pd2": -0.76}, "mean_basin_volumes_Å3": {"Ba": 26.3, "Pd": 23.3, "Al": 8.9, "Ge": 17.8}}, "structure": {"cell": {"a": 12.306, "b": 5.777, "c": 8.098, "beta": 130.49}, "sites": [["Ba", "4i", 0.2527, 0, 0.806], ["Pd", "4i", 0.2485, 0, 0.3664], ["Pd", "8j", 0.0317, 0.2441, 0.287], ["Al", "2a", 0, 0, 0], ["Ge", "2d", 0, 0.5, 0.5]], "relaxed_in": "r²SCAN", "starting_structure": "a calculated one from the Alexandria database"}, "ground_state": {"method": "r²SCAN", "program": "our DFT code", "energy_above_hull_meV_per_atom": 73, "magnetic_order": "none"}, "run_times": {"this_property": ["Our DFT code, r²SCAN single point with Bader charges (10 atoms, 400 k-points): 14 s on 16 vCPUs (AMD EPYC)."]}}